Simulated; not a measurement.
{"formula": "CaHf(AsO4)2", "space_group": "C2/m", "property": "relaxed structure and formation energy", "method": {"name": "r²SCAN", "program": "dft", "known_error": "On oxides and halides in our tests, it missed measured formation enthalpies by 0.07 eV per atom and volumes by 1% on average. Its competing phases and elements may have used one too. Put on one zero, their energies agreed within 0.13 meV per atom in nine of ten, but about one magnetic run in fifty ended in another state."}, "notes": ["A learned potential took the relaxation's first steps, and DFT finished it. No distortion of lower symmetry was looked for, except any that an order of spins or orbitals brings, so the crystal may be unstable against one.", "The values with spin–orbit coupling rest on a further run, with no atom moved. All the others leave it out.", "The hull is built from a list of measured and predicted phases of these elements, in the same method. Most of those were relaxed by a learned potential and then loosely by DFT, which in a few left the potential's cell as it was.", "In our tests the cohesive energies of 22 transition metals missed by 0.4 eV per atom on average, and a compound carries its elements' errors in proportion.", "A label such as O1 counts that element's sites, in the structure's order.", "Through its 6 O, Ca shares edges with 2 Hf, and corners with 6 As. Through its 6 O, Hf shares edges with 2 Ca, and corners with 6 As. Through its 4 O, As shares corners with 3 Ca and 3 Hf.", "The formation energy is relative to fcc Ca, hcp Hf, black As (not its usual form) and O₂ molecules.", "Our list of phases has no other structure of this formula, so none was compared.", "The gap in r²SCAN is typically 20 to 30% too narrow, by our tests."], "structure": {"cell": {"a": 8.372, "b": 5.594, "c": 7.188, "beta": 89.81}, "sites": [["Ca", "2a", 0, 0, 0], ["Hf", "2c", 0, 0, 0.5], ["As", "4i", 0.3594, 0, 0.2626], ["O", "4i", 0.2386, 0, 0.4499], ["O", "4i", 0.2726, 0, 0.058], ["O", "8j", 0.0242, 0.2499, 0.7165]], "relaxed_in": "r²SCAN", "before_relaxation": {"source": "a calculated one, made by putting other elements into a structure from the Materials Project or the Crystallography Open Database and relaxing it with the learned potential PET-OMat", "space_group": "C2/m", "cell": {"a": 8.539, "b": 5.653, "c": 7.293, "beta": 90.45}, "sites": [["Ca", "2a", 0, 0, 0], ["Hf", "2c", 0, 0, 0.5], ["As", "4i", 0.3551, 0, 0.2646], ["O", "4i", 0.234, 0, 0.4507], ["O", "4i", 0.268, 0, 0.0584], ["O", "8j", 0.0276, 0.2485, 0.7139]]}}, "values": {"formation_energy_eV_per_atom": -2.372, "energy_above_hull_meV_per_atom": 30, "cohesive_energy_eV_per_atom": 5.45, "band_gap_eV": 4.17, "gap_is_direct": false, "least_direct_gap_eV": 4.22, "density_g_per_cm3": 4.9, "volume_Å3_per_atom": 14.03, "magnetic_order": "none", "formation_energy_with_spin_orbit_eV_per_atom": -2.37, "band_gap_with_spin_orbit_eV": 4.17, "least_direct_gap_with_spin_orbit_eV": 4.22, "dimensions_of_bonding": 3, "is_polar": false, "nearest_neighbours_Å": {"As–O": 1.64, "Hf–O": 2.03, "Ca–O": 2.32}, "neighbours": {"Ca": "6 O (2 at 2.32 and 4 at 2.48 Å) [CaO₆ octahedron, angles 69 to 111°]", "Hf": "6 O (2 at 2.03 and 4 at 2.10 Å) [HfO₆ octahedron, angles 83 to 97°]", "As": "4 O (1 at 1.64, 1 at 1.68 and 2 at 1.71 Å) [AsO₄ tetrahedron, angles 106 to 117°]", "O1": "1 As at 1.68 Å and 1 Hf at 2.03 Å (As–O–Hf 137°)", "O2": "1 As at 1.64 Å and 1 Ca at 2.32 Å", "O3": "1 As at 1.71 Å, 1 Hf at 2.10 Å (As–O–Hf 132°) and 1 Ca at 2.48 Å"}, "shortest_distances_of_other_pairs_Å": {"Ca–Hf": 3.59}, "lowest_mixture_of_other_formulas": [{"formula": "CaAs2O6", "space_group": "P-31m", "share_of_atoms": 0.75, "formation_energy_eV_per_atom": -1.935, "structure_is_from": "the Materials Project"}, {"formula": "HfO2", "space_group": "P2_1/c", "share_of_atoms": 0.25, "formation_energy_eV_per_atom": -3.802, "structure_is_from": "the Materials Project"}], "energy_above_that_mixture_meV_per_atom": 30}, "notes_on_the_results": {"notes": ["No moments survive from a start with parallel spins.", "The band gap is indirect, from Γ to the zone-boundary point k = (1, 0, 0). The least direct gap lies at the zone-boundary point k = (1, 0, 0). Here k is in the reciprocal axes of the conventional cell."]}, "run_times": {"relaxation_and_ground_state": ["The learned potential PET-MAD, first guess at the structure, which DFT may not use (12 atoms): 11 s on 4 vCPUs (Intel Xeon).", "r²SCAN single point, 3 runs (12 atoms): from 8 s (48 k-points) to 19 s (240 k-points) on 4 vCPUs (AMD EPYC), summing to 38 s.", "r²SCAN relaxation (12 atoms, 48 k-points, 6 steps): 14 s on 4 vCPUs (AMD EPYC).", "r²SCAN single point with band energies (12 atoms, 48 k-points, bands at 113 k-points): 8 s on 16 vCPUs (AMD EPYC).", "r²SCAN single point with band energies (12 atoms, 48 k-points, bands at 10 k-points): 8 s on 4 vCPUs (AMD EPYC).", "r²SCAN+SOC single point with band energies (12 atoms, 48 k-points, bands at 12 k-points): 11 s on 16 vCPUs (AMD EPYC).", "Together these used 9.8 vCPU-minutes."]}}